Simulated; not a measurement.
{"formula": "Ba2MgWO6", "space_group": "Fm-3m", "property": "the gap in a hybrid made for molecules, with unscreened exchange at long range", "method": {"name": "a long-range corrected hybrid, starting from the crystal as relaxed in r²SCAN", "program": "dft", "settings": {"hybrid": "LC-wPBE"}, "run_in": "LC-ωPBE", "as_run": ["The DFT code calculated the crystal as relaxed in r²SCAN, with no atom moved, in LC-ωPBE, which has no exact exchange at short range and 100% at long range, on PBE."], "in_general": "CAM-B3LYP (Yanai et al., 2004) and LC-ωPBE (Vydrov and Scuseria, 2006) lack a crystal's screening. Spin–orbit coupling and zero-point motion are left out. Allowing for those, in our tests CAM-B3LYP's gaps were 1 to 3 eV too wide in semiconductors and main-group oxides, and LC-ωPBE's 4 to 5, reaching 5 and 7 with partly filled d shells. CAM-B3LYP was within about 1 eV in alkali halides and alkaline-earth fluorides. The DFT code gives the levels and the moments. Our own scripts find the band edges, taking levels between the k-mesh's points from a like hybrid of shorter range."}, "notes": ["The DFT code calculated the crystal as relaxed in r²SCAN, with no atom moved, in LC-ωPBE, which has no exact exchange at short range and 100% at long range, on PBE."], "structure": {"cell": {"a": 8.113}, "sites": [["Ba", "8c", 0.25, 0.25, 0.25], ["Mg", "4a", 0, 0, 0], ["W", "4b", 0.5, 0.5, 0.5], ["O", "24e", 0.262, 0, 0]], "relaxed_in": "r²SCAN", "starting_structure": "a measured one from the Crystallography Open Database"}, "values": {"band_gap_by_LC-ωPBE_in_eV": 9.78}, "notes_on_the_results": {"notes": ["Band gap (LC-ωPBE): 9.78 eV, indirect, from Γ to X. The least direct gap is 9.85 eV, at X. r²SCAN's own gap is 3.33 eV, and its least direct gap is 3.38 eV."]}, "run_times": {"this_calculation": ["LC-ωPBE single point (10 atoms, 4×4×4 k-mesh): 13 s on 16 vCPUs (AMD EPYC)."]}}